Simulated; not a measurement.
{"material": "AlN with Y on 8.33% of the cation sites, with the dopants in quasi-random arrangement 4, stress-free", "series": ["AlN with 4 Y on cation sites, in a cell of 48 formula units, stress-free: the dopants' arrangement changes", "AlN with 4 X on cation sites, in a cell of 48 formula units, with the dopants in quasi-random arrangement 4, stress-free: the element X changes", "AlN with n Y on cation sites, in a cell of 48 formula units, with the dopants in quasi-random arrangement 4, stress-free: the number n changes"], "method": "Plane-wave PAW DFT in our DFT code, with static nuclei, in a neutral periodic cell of 48 formula units, Al44Y4N48. Structures were searched with the learned potential PET-MAD, which also proposed the steps, and relaxed on r²SCAN+rVV10's forces at the k-point (¼, ¼, ¼). Values in r²SCAN, PBEsol and LDA are each relaxed again in that functional, on its own lattice, and HSE06's are single points on the r²SCAN+rVV10 structures. Energies, gaps and charges are taken on four k-points that include Γ, after a search for lower electronic states, which also tries spin in the main method, and in the others if the gap is narrow. A gap is between the last filled and the first empty level there, a defect's included. The smooth cutoff is centred at 570 eV, or 510 eV in HSE06. The cell's size and c/a are free, and it keeps its hexagonal or cubic shape. The cations are in one fixed quasi-random arrangement. Coordinations are Hoppe's effective ones, with their weighted bond lengths. The layered structure is the wurtzite's own cell, relaxed with each column's mean buckling held at zero, so it needn't be a minimum. Rock salt and zinc blende have a quasi-random arrangement of their own. Two cells' levels are lined up by the mean electrostatic potential at their N atoms. There is no vibrational, surface or interface energy.", "known_errors": ["The checks against measurements give mean differences, for r²SCAN+rVV10 unless another method is named. Our marks were set beforehand. A value's is in brackets, and changes between compositions or stresses have to be within 50% of their size, with 80% going the right way.", "The lattice constant a, against AlScN and GaScN films: 0.8% off on 13 values (mark 1%); the changes are 31% off; 9 of 9 go the right way. This met our marks.", "The ratio c/a, against AlScN, AlBN, GaScN and ZnMgO films: 0.9% off on 20 values (mark 1.5%); the changes are 33% off; 12 of 12 go the right way. This met our marks.", "The HSE06 gap, against AlScN, AlBN, AlYN and ZnMgO films: 12% off on 13 values (mark 10%); the changes are 39% off; 7 of 8 go the right way. This missed our marks.", "The dopant's share past which rock salt is lower than wurtzite, against where it first appears in films: 33% off on 4 values (mark 25%). This missed our marks. It's 49% against 35 to 40% in AlScN, 37% against 58% in ZnMgO, and 19% against 30% in AlCrN.", "Other dopants weren't checked, nor the effects of vacancies or strain.", "VASP's r²SCAN+rVV10 differs by 1% on 7 energies (of 339 meV per formula unit on average).", "In undoped crystals, on 33 energies (of 350 meV per formula unit on average), the differences from the RPA are 3% for r²SCAN+rVV10, 5% for r²SCAN, 9% for PBEsol, 6% for LDA and 4% for HSE06.", "A doped cell's stress-free phases are searched twice, the second time harder. So a lower form may remain.", "Another quasi-random arrangement of the dopants changed 36 energies between phases by 5% on average, and 27 meV per formula unit at most."], "energy_over_the_wurtzite_phase_meV_per_formula_unit": {"layered hexagonal (held flat)": {"r²SCAN+rVV10": 218.8, "r²SCAN": 228.3, "PBEsol": 178.4, "LDA": 176.7, "HSE06": 214.1, "methods_agree_on_the_sign": "yes"}, "rock salt": {"r²SCAN+rVV10": 335.2, "r²SCAN": 376.7, "PBEsol": 236.0, "LDA": 226.4, "HSE06": 326.8, "methods_agree_on_the_sign": "yes"}, "zinc blende": {"r²SCAN+rVV10": 65.3, "r²SCAN": 65.5, "PBEsol": 60.6, "LDA": 61.6, "HSE06": 70.0, "methods_agree_on_the_sign": "yes"}}, "lowest_of_these": {"r²SCAN+rVV10": "wurtzite", "r²SCAN": "wurtzite", "PBEsol": "wurtzite", "LDA": "wurtzite", "HSE06": "wurtzite"}, "changes": {"from": "AlN with Y on 8.33% of the cation sites, stress-free", "the wurtzite phase's own energy, in meV per formula unit": {"r²SCAN+rVV10": 6.4, "r²SCAN": 6.4, "PBEsol": 5.1, "LDA": 5.3, "HSE06": 6.3, "methods_agree_on_the_sign": "yes"}, "the layered hexagonal (held flat) phase's energy over the wurtzite phase's, in meV per formula unit": {"r²SCAN+rVV10": 2.4, "r²SCAN": 2.4, "PBEsol": 2.4, "LDA": 2.4, "HSE06": 2.3, "methods_agree_on_the_sign": "yes"}, "the rock salt phase's energy over the wurtzite phase's, in meV per formula unit": {"r²SCAN+rVV10": -1.6, "r²SCAN": -1.6, "PBEsol": -0.9, "LDA": -0.8, "HSE06": -1.5, "methods_agree_on_the_sign": "too close to tell"}, "the zinc blende phase's energy over the wurtzite phase's, in meV per formula unit": {"r²SCAN+rVV10": 4.4, "r²SCAN": 4.4, "PBEsol": 3.8, "LDA": 4.0, "HSE06": 4.3, "methods_agree_on_the_sign": "yes"}, "the wurtzite phase's gap, in eV": {"r²SCAN+rVV10": 0.15, "r²SCAN": 0.15, "PBEsol": 0.16, "LDA": 0.16, "HSE06": 0.15, "methods_agree_on_the_sign": "yes"}, "the wurtzite phase's last filled and first empty levels, in eV": {"HSE06": [-0.16, 0.0]}}, "phases": {"wurtzite": {"search": "PET-MAD relaxed 51 starts, of which 51 kept this phase, and r²SCAN+rVV10 refined 2.", "r²SCAN+rVV10": {"a_A": 3.165, "c_A": 5.027, "c_over_a": 1.588, "mean_u": 0.3839, "least_and_most_buckling_of_a_column_A": [0.42, 0.65], "volume_per_cation_site_A3": 21.8, "by_element": {"Al": {"coordination": 4.0, "bond_A": 1.9, "bader_charge_e": 2.5}, "Y": {"coordination": 4.0, "bond_A": 2.182, "bader_charge_e": 1.96}, "N": {"coordination": 3.8, "bond_A": 1.908, "bader_charge_e": -2.45}}}, "r²SCAN": {"a_A": 3.169, "c_A": 5.034}, "PBEsol": {"a_A": 3.172, "c_A": 5.031}, "LDA": {"a_A": 3.148, "c_A": 4.991}, "gap_eV": {"r²SCAN+rVV10": 4.33, "r²SCAN": 4.35, "PBEsol": 3.65, "LDA": 3.88, "HSE06": 5.11}}, "layered hexagonal (held flat)": {"r²SCAN+rVV10": {"a_A": 3.351, "c_A": 4.235, "c_over_a": 1.264, "mean_u": 0.5, "least_and_most_buckling_of_a_column_A": [0.0, 0.0], "volume_per_cation_site_A3": 20.59, "by_element": {"Al": {"coordination": 4.5, "bond_A": 1.957, "bader_charge_e": 2.52}, "Y": {"coordination": 4.9, "bond_A": 2.195, "bader_charge_e": 1.95}, "N": {"coordination": 4.5, "bond_A": 1.967, "bader_charge_e": -2.47}}}, "r²SCAN": {"a_A": 3.355, "c_A": 4.242}, "PBEsol": {"a_A": 3.362, "c_A": 4.232}, "LDA": {"a_A": 3.337, "c_A": 4.192}, "gap_eV": {"r²SCAN+rVV10": 3.33, "r²SCAN": 3.36, "PBEsol": 2.78, "LDA": 2.88, "HSE06": 4.07}, "last_filled_and_first_empty_levels'_shifts_from_the_wurtzite_phase_eV": {"HSE06": [1.18, 0.13]}}, "rock salt": {"search": "PET-MAD relaxed 51 starts, of which 51 kept this phase, and r²SCAN+rVV10 refined 2.", "r²SCAN+rVV10": {"a_A": 4.133, "volume_per_cation_site_A3": 17.65, "by_element": {"Al": {"coordination": 5.8, "bond_A": 2.04, "bader_charge_e": 2.53}, "Y": {"coordination": 5.9, "bond_A": 2.226, "bader_charge_e": 1.96}, "N": {"coordination": 5.7, "bond_A": 2.05, "bader_charge_e": -2.48}}}, "r²SCAN": {"a_A": 4.138}, "PBEsol": {"a_A": 4.14}, "LDA": {"a_A": 4.106}, "gap_eV": {"r²SCAN+rVV10": 3.27, "r²SCAN": 3.3, "PBEsol": 2.74, "LDA": 2.71, "HSE06": 3.98}, "last_filled_and_first_empty_levels'_shifts_from_the_wurtzite_phase_eV": {"HSE06": [0.87, -0.25]}}, "zinc blende": {"search": "PET-MAD relaxed 51 starts, of which 51 kept this phase, and r²SCAN+rVV10 refined 2.", "r²SCAN+rVV10": {"a_A": 4.439, "volume_per_cation_site_A3": 21.86, "by_element": {"Al": {"coordination": 4.0, "bond_A": 1.902, "bader_charge_e": 2.49}, "Y": {"coordination": 4.0, "bond_A": 2.174, "bader_charge_e": 1.93}, "N": {"coordination": 3.8, "bond_A": 1.91, "bader_charge_e": -2.44}}}, "r²SCAN": {"a_A": 4.444}, "PBEsol": {"a_A": 4.447}, "LDA": {"a_A": 4.412}, "gap_eV": {"r²SCAN+rVV10": 3.34, "r²SCAN": 3.38, "PBEsol": 2.78, "LDA": 2.8, "HSE06": 4.06}, "last_filled_and_first_empty_levels'_shifts_from_the_wurtzite_phase_eV": {"HSE06": [0.12, -0.94]}}}, "r²SCAN+rVV10_structure_of_the_wurtzite_phase": {"cell_A": [[9.494, 0.0, 0.0], [0.0, 10.962, 0.0], [0.0, 0.0, 10.053]], "fractional_positions": {"Al": "0.9988 0.0005 0.0005; 0.1555 0.2451 0.9997; 0.9989 0.1658 0.2496; 0.1619 0.4144 0.2584; 0.0049 0.9980 0.4993; 0.1631 0.2473 0.5011; 0.9986 0.1658 0.7508; 0.1599 0.4127 0.7462; 0.9959 0.4975 0.9991; 0.1638 0.7568 0.9987; 0.0019 0.6657 0.2494; 0.1615 0.9192 0.2506; 0.0010 0.5004 0.5018; 0.1649 0.7510 0.4986; 0.0011 0.6660 0.7493; 0.1629 0.9158 0.7494; 0.3176 0.0016 0.9952; 0.3255 0.1708 0.2574; 0.5004 0.4166 0.2645; 0.3284 0.9965 0.5050; 0.4989 0.2546 0.5027; 0.3260 0.1644 0.7446; 0.5043 0.4216 0.7414; 0.5032 0.7482 0.9927; 0.3313 0.6601 0.2591; 0.3287 0.4994 0.5030; 0.4976 0.7453 0.5045; 0.3307 0.6733 0.7430; 0.4986 0.9161 0.7600; 0.6818 0.0005 0.9985; 0.8405 0.2519 0.0006; 0.6743 0.1771 0.2539; 0.8371 0.4181 0.2506; 0.8376 0.2581 0.5008; 0.6738 0.1666 0.7525; 0.8337 0.4181 0.7506; 0.6735 0.5044 0.0002; 0.8376 0.7469 0.0002; 0.6683 0.6589 0.2486; 0.8445 0.9136 0.2460; 0.6703 0.5021 0.5003; 0.8402 0.7443 0.4979; 0.6702 0.6667 0.7488; 0.8369 0.9132 0.7562", "Y": "0.4997 0.2469 0.9944; 0.3272 0.5097 0.9975; 0.4950 0.9130 0.2288; 0.6719 0.9992 0.4976", "N": "0.0015 0.0009 0.1889; 0.1626 0.2530 0.1928; 0.9975 0.1649 0.4404; 0.1633 0.4131 0.4479; 0.9976 0.0001 0.6900; 0.1623 0.2478 0.6874; 0.9961 0.1628 0.9407; 0.1442 0.4036 0.9324; 0.0022 0.5011 0.1903; 0.1696 0.7504 0.1918; 0.0044 0.6625 0.4391; 0.1672 0.9167 0.4406; 0.9982 0.5012 0.6903; 0.1625 0.7519 0.6869; 0.0037 0.6641 0.9411; 0.1577 0.9169 0.9377; 0.3067 0.0155 0.1818; 0.4973 0.2505 0.2147; 0.3320 0.1648 0.4485; 0.4995 0.4216 0.4540; 0.3321 0.9965 0.6952; 0.5002 0.2482 0.6981; 0.3069 0.1584 0.9290; 0.5191 0.4318 0.9251; 0.3300 0.4937 0.2182; 0.4976 0.7178 0.1782; 0.3307 0.6649 0.4482; 0.4794 0.9048 0.4471; 0.3289 0.5013 0.6968; 0.5035 0.7503 0.6943; 0.3305 0.6963 0.9265; 0.5011 0.9222 0.9584; 0.6918 0.0133 0.1932; 0.8388 0.2554 0.1905; 0.6696 0.1910 0.4402; 0.8370 0.4217 0.4403; 0.6675 0.9970 0.7162; 0.8357 0.2523 0.6903; 0.6925 0.1590 0.9370; 0.8327 0.4175 0.9410; 0.6683 0.4938 0.1930; 0.8334 0.7462 0.1895; 0.6673 0.6679 0.4400; 0.8590 0.9021 0.4316; 0.6717 0.5027 0.6874; 0.8356 0.7497 0.6895; 0.6727 0.6693 0.9384; 0.8399 0.9102 0.9446"}}, "run_times": ["one phase's search with PET-MAD, and its r²SCAN+rVV10 relaxations in our DFT code, 6 runs (96 atoms): 72 to 166 s each on 8 vCPUs (AMD EPYC, Intel Xeon).", "one route's r²SCAN+rVV10 relaxations and elastic bands in our DFT code, with starts and steps from PET-MAD (96 atoms): 465 s on 8 vCPUs (Intel Xeon).", "r²SCAN+rVV10 single points in our DFT code, with a search for lower electronic states and Bader charges (96 atoms): 840 s on 8 vCPUs (Intel Xeon).", "the phases, bands and saddle relaxed again in r²SCAN, in our DFT code, with steps from PET-MAD (96 atoms): 415 s on 8 vCPUs (Intel Xeon).", "r²SCAN single points in our DFT code, with a search for lower electronic states (96 atoms): 277 s on 8 vCPUs (AMD EPYC).", "the phases, bands and saddle relaxed again in PBEsol, in our DFT code, with steps from PET-MAD (96 atoms): 557 s on 8 vCPUs (Intel Xeon).", "PBEsol single points in our DFT code, with a search for lower electronic states (96 atoms): 89 s on 8 vCPUs (Intel Xeon).", "the phases, bands and saddle relaxed again in LDA, in our DFT code, with steps from PET-MAD (96 atoms): 306 s on 8 vCPUs (Intel Xeon).", "LDA single points in our DFT code, with a search for lower electronic states (96 atoms): 85 s on 8 vCPUs (Intel Xeon).", "HSE06 single points in our DFT code, with a search for lower electronic states (96 atoms): 30 s on one H100."]}